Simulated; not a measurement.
{"formula": "Ti3MoRu", "space_group": "Cmcm", "property": "electric field gradients and quadrupole couplings", "method": {"name": "r²SCAN", "program": "dft", "known_error": "In our tests on 74 crystals, none a known magnet or with a U, 83 quadrupole couplings lay typically 10% from the measured ones, but small ones can be far off, and in four salts with nearly degenerate d orbitals Fe's Mössbauer splittings were mostly 1.6 to 3 times too large."}, "notes": ["The gradients are for atoms at rest. Vzz is the tensor's principal value of largest size. A coupling is the size of eQVzz/h, for the isotope's tabulated quadrupole moment Q (Stone, IAEA, INDC(NDS)-0833, 2021). A site's number counts its element's sites in the structure's order.", "The gradients are those of the magnetic state, whose order, uneven filling of the orbitals or slight distortion can give a site a gradient or an asymmetry that the structure's symmetry forbids. Where it makes a site's atoms differ, the largest is given. An NQR line leaves out the hyperfine field of that order, which would split it."], "caution": "Some of these results are doubtful; see the notes after them.", "structure": {"cell": {"a": 4.449, "b": 15.748, "c": 4.447}, "sites": [["Ti", "4c", 0, 0.0603, 0.25], ["Ti", "4c", 0, 0.2498, 0.25], ["Ti", "4c", 0, 0.4387, 0.25], ["Mo", "4c", 0, 0.8514, 0.25], ["Ru", "4c", 0, 0.6501, 0.25]], "relaxed_in": "r²SCAN", "starting_structure": "a calculated one from the Alexandria database"}, "values": {"sites": {"Ti1": {"Vzz_1e21_V_per_m2": 0.07, "asymmetry": 0.19, "Vzz_axis": "along a", "isotope": "49Ti", "quadrupole_coupling_size_MHz": 0.448, "highest_NQR_line_MHz": 0.096}, "Ti2": {"Vzz_1e21_V_per_m2": -1.21, "asymmetry": 0.02, "Vzz_axis": "along b (towards a neighbouring Ti)", "isotope": "49Ti", "quadrupole_coupling_size_MHz": 7.2, "highest_NQR_line_MHz": 1.54}, "Ti3": {"Vzz_1e21_V_per_m2": 1.12, "asymmetry": 0.0, "Vzz_axis": "along b", "isotope": "49Ti", "quadrupole_coupling_size_MHz": 6.69, "highest_NQR_line_MHz": 1.43}, "Mo": {"Vzz_1e21_V_per_m2": 0.46, "asymmetry": 0.73, "isotope": "95Mo", "quadrupole_coupling_size_MHz": 0.246, "highest_NQR_line_MHz": 0.068}, "Ru": {"Vzz_1e21_V_per_m2": 1.16, "asymmetry": 0.37, "isotope": "101Ru", "quadrupole_coupling_size_MHz": 12.9, "highest_NQR_line_MHz": 3.76}}}, "ground_state": {"method": "r²SCAN", "program": "dft", "energy_above_hull_meV_per_atom": 48, "magnetic_order": "ferromagnetic", "kind_of_order_is_decided_in_this_method": false}, "notes_on_the_results": {"notes": ["At Mo and Ru, a coarser mesh of k-points may change the gradient by up to a quarter, or by 0.04 × 10²¹ V/m² where it is small.", "The remaining notes are on the crystal's structure and ground state.", "The magnetic order is undecided, since the lowest states are too close to rank with confidence. DFT often gives a metal weak moments that the real one lacks, so this one's may not be real."]}, "run_times": {"this_property": ["r²SCAN single point with electric field gradients, 2 runs (10 atoms, spin-polarised): 49 s (1,120 k-points) and 2.5 min (2,688 k-points) on 16 vCPUs (AMD EPYC)."]}}